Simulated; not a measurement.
{"formula": "Sc4NbRu5", "space_group": "P4/mmm", "property": "relaxed structure and formation energy", "method": {"name": "r²SCAN", "program": "dft", "known_error": "On alloys and other crystals with few anions or none in our tests, it missed measured formation enthalpies by 0.05 eV per atom and volumes by 1.5% on average. Its competing phases and elements may have used any of our builds. Put on one zero, their energies agreed within 0.13 meV per atom in nine of ten, but about one magnetic run in fifty ended in another state."}, "notes": ["A learned potential took the relaxation's first steps, and DFT finished it. No distortion of lower symmetry was looked for, except any that an order of spins or orbitals brings, so the crystal may be unstable against one.", "The hull is built from a list of measured and predicted phases of these elements, in the same method. Most of those were relaxed by a learned potential and then loosely by DFT, which in a few left the potential's cell as it was.", "In our tests the cohesive energies of 22 transition metals missed by 0.4 eV per atom on average, and a compound carries its elements' errors in proportion.", "The states at the Fermi level are averaged over about 0.1 eV.", "A label such as Sc1 counts that element's sites, in the structure's order.", "The formation energy is relative to hcp Sc (ferromagnetic in r²SCAN, unlike the real metal; the moments lower that metal by about 40 meV per Sc atom), bcc Nb and hcp Ru.", "Our list of phases has no other structure of this formula, so none was compared."], "structure": {"cell": {"a": 3.179, "c": 16.025}, "sites": [["Sc", "2g", 0, 0, 0.2028], ["Sc", "2g", 0, 0, 0.4006], ["Nb", "1a", 0, 0, 0], ["Ru", "1d", 0.5, 0.5, 0.5], ["Ru", "2h", 0.5, 0.5, 0.0934], ["Ru", "2h", 0.5, 0.5, 0.2979]], "relaxed_in": "r²SCAN", "before_relaxation": {"source": "a calculated one from the Alexandria database", "space_group": "P4/mmm", "cell": {"a": 3.2, "c": 16.063}, "sites": [["Sc", "2g", 0, 0, 0.2034], ["Sc", "2g", 0, 0, 0.4004], ["Nb", "1a", 0, 0, 0], ["Ru", "1d", 0.5, 0.5, 0.5], ["Ru", "2h", 0.5, 0.5, 0.0942], ["Ru", "2h", 0.5, 0.5, 0.2981]]}}, "values": {"formation_energy_eV_per_atom": -0.59, "energy_above_hull_meV_per_atom": 22, "cohesive_energy_eV_per_atom": 5.99, "band_gap_eV": 0.0, "states_at_fermi_level_per_eV_per_atom": 0.5, "unenhanced_sommerfeld_coefficient_mJ_per_K2_per_mol_of_atoms": 1.18, "density_g_per_cm3": 7.98, "volume_Å3_per_atom": 16.2, "magnetic_order": "none", "dimensions_of_bonding": 3, "is_polar": false, "nearest_neighbours_Å": {"Nb–Ru": 2.7, "Sc–Ru": 2.72}, "neighbours": {"Sc1": "8 Ru (4 at 2.72 and 4 at 2.85 Å), 5 Sc (1 at 3.17 and 4 at 3.18 Å) and 1 Nb at 3.25 Å", "Sc2": "8 Ru (4 at 2.76 and 4 at 2.79 Å) and 6 Sc (1 at 3.17, 4 at 3.18 and 1 at 3.19 Å)", "Nb": "8 Ru at 2.70 Å, 4 Nb at 3.18 Å and 2 Sc at 3.25 Å", "Ru1": "8 Sc at 2.76 Å and 6 Ru (4 at 3.18 and 2 at 3.24 Å)", "Ru2": "4 Nb at 2.70 Å, 4 Sc at 2.85 Å and 5 Ru (1 at 2.99 and 4 at 3.18 Å)", "Ru3": "8 Sc (4 at 2.72 and 4 at 2.79 Å) and 6 Ru (4 at 3.18, 1 at 3.24 and 1 at 3.28 Å)"}, "lowest_mixture_of_other_formulas": [{"formula": "Sc5NbRu6", "space_group": "Immm", "share_of_atoms": 0.6, "formation_energy_eV_per_atom": -0.605, "structure_is_from": "Alexandria"}, {"formula": "Sc3NbRu4", "space_group": "I4/mmm", "share_of_atoms": 0.4, "formation_energy_eV_per_atom": -0.622, "structure_is_from": "Alexandria"}], "energy_above_that_mixture_meV_per_atom": 22}, "notes_on_the_results": {"notes": ["The relaxed crystal is itself among the listed phases, one from Alexandria.", "No lower state came from starting with parallel spins."]}, "run_times": {"relaxation_and_ground_state": ["The learned potential PET-MAD, first guess at the structure, which DFT may not use (10 atoms): 15 s on 4 vCPUs (AMD EPYC).", "r²SCAN single point, 5 runs (10 atoms): from 8 s (256 k-points, light settings) to 16 s (256 k-points, spin-polarised, light settings) on 4 vCPUs (AMD EPYC), summing to 66 s.", "r²SCAN relaxation (10 atoms, 256 k-points, 5 steps): 9 s on 16 vCPUs (AMD EPYC).", "r²SCAN single point with band energies (10 atoms, 288 k-points, bands at 162 k-points): 11 s on 16 vCPUs (AMD EPYC).", "Together these used 11 vCPU-minutes."]}}